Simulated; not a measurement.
{"fragment": "AlH(CH3)", "formula": "AlCH4", "covered_by": "F*, 24 in the cell, or 17.2 a nm²", "face": "Al₃Ta(110)", "about": "Part of a network of reactions for the thermal atomic layer deposition of Al3Ta on itself. The slab was cut from the crystal at rev-vdW-DF2's lattice (a = 3.846, c = 8.550 Å), and is 8.1 Å thick, with its lowest 57% of atoms held and Al outermost. In rev-vdW-DF2 it had the lowest surface energy of 23 endings of 9 low-index faces that aren't polar, each in its smallest cell, at chemical potentials midway between those of the film's equilibria with its two neighbouring solids. In rev-vdW-DF2's tests of this slab with Cl, CO and an adatom, a finer k-mesh than the energies' moved an energy of adsorption by up to 0.01 eV (0.7%), a wider cell (where the site was the same) by 0.01 eV (0.6%), and more held layers by 0.04 eV (2.3%), where the percentages are of those energies' mean size.", "method": "Plane-wave PAW DFT in our DFT code. rev-vdW-DF2 made the structures and vibrations, from starts that learned potentials proposed, and r²SCAN+rVV10, optB88-vdW and RPBE are single points on those structures. optB88-vdW is close kin to rev-vdW-DF2, so their agreement shows little. RPBE has no dispersion, so it binds large fragments too weakly, to the slab and to each other. A star marks what is adsorbed. Energies are electronic, with no zero-point energy unless they say so. PET-MAD ran with D3 dispersion. The slab is Al66Ta18, with its lowest 48 atoms held, in a cell of 1.40 nm² by 27.5 Å, with a dipole correction. Its k-mesh is 2×2 shifted for structures and 3×3 for energies, which are extrapolated from a Gaussian smearing of 0.2 eV. Each energy had a search for lower electronic states. rev-vdW-DF2's also tested for a magnet, and the other methods have spin only where it found one. In a bond or a structure the slab's atoms are marked (s) and the layer's (l), and z is from the slab's highest atom under the layer alone. Atoms count as bonded within 1.22 times the sum of their covalent radii plus 0.1 Å, and hollows of different stacking aren't told apart. Wavenumbers are with the slab held still, so by the reduced mass the stretch of a bond to one of its atoms is too low, by up to about half where that atom is much the lighter. The layer is held still too, so the stretch of a heavy atom's bond to one of its light atoms can be several times too low. The layer's copies are spectators, and whatever the equation names is added to them. Every structure has that same count, which stay whole on the slab but are arranged anew, and its energy is taken against the layer alone, as its own search arranged it, which needn't be the lowest way. What is added can squeeze the spectators into the rest of a small cell, which can cost more than on a wide face at this coverage. Only a metal atom that is added, bare or in a complex, may bond to spectators, and not if one of its ligands is their like. Any other bond to one counts as another species, and so as another step. Whether such a layer would form, or last at a process's temperature, isn't tested here.", "the_layer_alone_in_rev-vdW-DF2": {"copies_by_their_bonds": {"F to 2 Al": 17, "F to 2 Al and 1 Ta": 3, "F to 3 Al": 2, "F to 1 Al and 1 Ta": 2}, "it_rebuilds_the_face": "It moves atoms of the slab by up to about 1.6 Å."}, "known_errors": ["Against 9 binding energies of H, O and small molecules on Ru, Rh and Ir, derived from measurements, the mean absolute error was 0.33 eV (29% of the mean size) in rev-vdW-DF2, 0.49 (43%) in r²SCAN+rVV10, 0.33 (29%) in optB88-vdW and 0.29 (25%) in RPBE. In rev-vdW-DF2, all of them were too strong. RPBE's error is mostly that of NH₃ and two alkanes, which it binds too weakly or not at all. In rev-vdW-DF2, 7 differences between them of over 0.2 eV (0.61 on average) were 25% off, and 100% had the right sign. So rev-vdW-DF2 missed our pass mark (0.2 eV and 25%, with differences under 50% off and 85% right in sign). Trends between faces are barely tested. No measured case had a halogen, a precursor or a large ligand, or was on Mo or a compound.", "In all 26 whole reactions that were checked against tabulated enthalpies (of metal halides, carbonyls and RuO₄), all four methods put the way from the gaseous precursor to the film too far uphill, by a mean 1.6 to 1.9 eV a molecule (47% to 57% of the mean size). Their spread doesn't show this error, and how it's shared among the steps is unknown.", "That check is of clean faces. Among spectators only two values were checked, water's binding among O on Ru and CO's barrier to burning among O on Rh (with 0.44 of a layer, against the measured 0.5), and the mean absolute error was 0.18 eV (20% of the mean size) in rev-vdW-DF2, 0.33 (37%) in r²SCAN+rVV10, 0.18 (21%) in optB88-vdW and 0.27 (30%) in RPBE. These are too few for a pass.", "A lower arrangement may exist. A fragment that is no step's reactant has seldom had such a start.", "Of 161 random states and tops on covered faces, a search twice as long from another seed found one lower by over 0.1 eV for 29 (18%), by 1.12 eV at most, and only a higher one for 25. It found one for 1 of the 2 that had none.", "In 14 random cases with no spin in the narrower cells, VASP's r²SCAN+rVV10 gave the saddles' heights over their two ends within 0.008 eV of this program's on average (1.0% of their mean size), and 0.04 eV at worst."], "search": "The learned potential PET-MAD relaxed 124 starts, and then 144 changes to the lowest. Some were set aside, as one of the slab's atoms left its site (42 starts); it broke up (10 starts); a spectator rose out of contact with the slab (6 starts). Another learned potential relaxed the lowest again. DFT relaxed 5 of the proposed structures.", "reaction": "Al(solid) + CH4(g) → AlH(CH3)*", "its_energy_eV": {"covered": {"rev-vdW-DF2": -0.63, "r²SCAN+rVV10": -0.92, "optB88-vdW": -0.8, "RPBE": 0.52, "range": "1.44 eV, 201% of their mean size (0.29 eV without RPBE)", "signs": "differ, but only by RPBE's"}, "clean": {"rev-vdW-DF2": 0.04, "r²SCAN+rVV10": 0.01, "optB88-vdW": -0.05, "RPBE": 0.38}}, "rise_from_the_clean_face_eV": {"rev-vdW-DF2": -0.67, "r²SCAN+rVV10": -0.93, "optB88-vdW": -0.75, "RPBE": 0.14, "range": "1.07 eV, 172% of their mean size (0.26 eV without RPBE)", "signs": "differ, but only by RPBE's"}, "in_rev-vdW-DF2": {"bonded": "Al to 1 Al and 1 Ta; H to 1 Al and 1 Ta; Al to a spectator's F (×2)", "bonded_on_the_clean_face": "Al to 3 Al and 1 Ta; H to 1 Al", "bonds_to_the_slab_Å": {"Al1–Ta(s)": [2.88], "Al1–Al(s)": [2.9], "H6–Al(s)": [1.8], "H6–Ta(s)": [1.85]}, "own_bonds_Å": {"Al1–C2": 1.97, "C2–H3": 1.1, "C2–H4": 1.1, "C2–H5": 1.1, "Al1–H6": 1.91}, "bader_charge_e": 0.44, "bader_charges_e": {"Al1": 1.97, "C2": -0.68, "H3": 0.0, "H4": 0.01, "H5": -0.01, "H6": -0.86}, "work_function_eV": {"the_layer_alone": 5.15, "with_it": 4.73}, "wavenumbers_cm-1": "127 178 181 227 294 340 538 618 684 707 1049 1192 1409 1411 1700 2939 3010 3047", "to_the_nearest_spectators_Å": ["Al1–F(l) 1.83", "Al1–F(l) 1.92", "Al1–F(l) 2.74"], "structure_Å": "Al1 0.00 0.00 0.52; C2 1.09 0.16 2.15; H3 1.22 1.21 2.43; H4 2.09 -0.28 2.07; H5 0.56 -0.34 2.97; H6 0.25 -1.34 -0.82; Ta(s) 0.41 -0.26 -2.31; Al(s) 1.52 1.90 -1.06; Al(s) 1.39 -2.72 -1.03; F(l) -1.38 1.17 0.82; F(l) -1.06 -1.41 1.27; F(l) 0.41 2.69 0.20"}, "doubts": ["Some of these results are doubtful; see the notes after them."], "notes_on_the_results": {"doubts": ["AlH(CH3)*, with the layer, moves an atom of the slab by about 1.94 Å, so it doesn't simply lie on the face as that was cut.", "In rev-vdW-DF2 3 of 5 starts of AlH(CH3)* didn't stay as they were. The lowest of those moved an atom of the surface by 2.3 Å, 0.22 eV above the given state.", "The layer itself may not last. In rev-vdW-DF2 a structure of it in which one of the slab's atoms left its site lay 0.58 eV lower, and was set aside."]}, "run_times": ["a search for a fragment's layers with the learned potential PET-MAD (114 atoms): 6,255 s on 16 vCPUs (AMD EPYC).", "anneals by molecular dynamics, and relaxations with a learned potential, and not DFT (108 atoms): 144 s on one shared H100.", "relaxations with a learned potential, and not DFT, 2 runs (108 to 114 atoms): 2 to 3 s each on one shared H100.", "rev-vdW-DF2 relaxation of a slab in our DFT code, 10 runs (108 to 114 atoms): 128 to 986 s each on 16 vCPUs (AMD EPYC, Intel Xeon).", "rev-vdW-DF2 single point on a slab in our DFT code, with a search for lower electronic states, 6 runs (108 to 114 atoms): 40 to 805 s each on 16 vCPUs (AMD EPYC, Intel Xeon).", "a search for a fragment's poses with the learned potential PET-MAD (90 atoms): 188 s on 16 vCPUs (AMD EPYC).", "a search for a fragment's poses among spectators with the learned potential PET-MAD (114 atoms): 1,728 s on 16 vCPUs (AMD EPYC).", "r²SCAN+rVV10 single point on a slab in our DFT code, with a search for lower electronic states, 3 runs (108 to 114 atoms): 271 to 322 s each on 16 vCPUs (Intel Xeon).", "optB88-vdW single point on a slab in our DFT code, with a search for lower electronic states, 3 runs (108 to 114 atoms): 62 to 108 s each on 16 vCPUs (AMD EPYC, Intel Xeon).", "RPBE single point on a slab in our DFT code, with a search for lower electronic states, 3 runs (108 to 114 atoms): 60 to 112 s each on 16 vCPUs (Intel Xeon).", "rev-vdW-DF2 force constants of an adsorbate by finite differences in our DFT code (114 atoms): 1,613 s on 16 vCPUs (Intel Xeon)."]}